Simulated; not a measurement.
{"formula": "YAl3O6", "space_group": "C2/c", "property": "band gap", "method": {"name": "HSE06, without phonons or spin–orbit coupling, but for the values that name the coupling", "program": "dft"}, "notes": ["Coordinates of k are in the reciprocal axes of the conventional cell."], "caution": "The crystal's structure or ground state is in some doubt; see the notes after the results.", "values": {"band_gap_eV": 6.25, "gap_type": "indirect", "valence_top_at": "zone-boundary point k = (1, 0, 0)", "conduction_bottom_at": "Γ", "least_direct_gap_eV": 6.54, "least_direct_gap_at": "Γ", "band_gap_with_spin_orbit_eV": 6.25}, "structure": {"cell": {"a": 9.83, "b": 8.524, "c": 5.253, "beta": 104.29}, "sites": [["Y", "4e", 0, 0.1819, 0.25], ["Al", "4e", 0, 0.5869, 0.25], ["Al", "8f", 0.2141, 0.1011, 0.7844], ["O", "8f", 0.1015, 0.4113, 0.1199], ["O", "8f", 0.1255, 0.2711, 0.6566], ["O", "8f", 0.1399, -0.0329, 0.5326]], "relaxed_in": "r²SCAN", "starting_structure": "a calculated one from the Alexandria database"}, "ground_state": {"method": "r²SCAN", "program": "dft", "energy_above_hull_meV_per_atom": 42, "band_gap_eV": 5.25, "magnetic_order": "none"}, "notes_on_the_results": {"notes": ["Spin–orbit coupling doesn't change the gap in r²SCAN on this structure, and so is taken not to change HSE06's.", "The remaining notes are on the crystal's structure and ground state.", "The crystal's relaxation moved far from the starting structure."], "on_the_method": {"known_error": "In our tests on 19 crystals other than halides to which it gave over 6 eV, HSE06 missed the measured gap, mostly an edge of absorption, by 0.65 eV on average, and was usually too narrow."}}, "run_times": {"this_property": ["HSE06 single point with band energies (20 atoms, 36 k-points, bands at 4 k-points): 38 s on 16 vCPUs (Intel Xeon).", "r²SCAN+SOC single point with band energies (20 atoms, 48 k-points, with a search for the band edges over many further k-points): 10 s on 16 vCPUs (AMD EPYC).", "Together these used 13 vCPU-minutes.", "Of these, the runs added for a study of the band edges with spin–orbit coupling (methods run: r²SCAN+SOC) used 2.7 vCPU-minutes.", "A calculation may also rest on runs that weren't added for it."]}}